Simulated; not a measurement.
{"formula": "CuH", "space_group": "P6_3mc", "property": "relaxed structure and ground state", "method": {"name": "r²SCAN", "program": "VASP 6.6.1", "in_general": "The crystal is relaxed with density functional theory in VASP, a plane-wave PAW code, using r²SCAN, a meta-GGA functional, with spin. DFT starts from a learned potential's guess (PET-MAD or PET-OMat) where that lies near the starting structure, and from the starting structure too where the guess goes far. A few collinear magnetic orders are tried wherever a moment survives, and the relaxation keeps the starting symmetry unless such an order lowers it. All this is at 0 K, for perfectly ordered crystals, without zero-point energy, spin–orbit coupling, a Hubbard U or long-range dispersion forces. VASP gives the energies, forces and stresses, and our own optimiser moves the atoms and the cell, with the stress corrected for the finite cutoff."}, "values": {"volume_Å3_per_atom": 7.85, "density_g_per_cm3": 6.83, "formation_energy_eV_per_atom": 0.109, "cohesive_energy_eV_per_atom": 3.0, "band_gap_eV": 0.75, "least_direct_gap_eV": 1.69, "magnetic_order": "none"}, "structure": {"cell": {"a": 2.828, "c": 4.532}, "sites": [["Cu", "2b", "1/3", "2/3", 0], ["H", "2b", "1/3", "2/3", 0.3802]], "relaxed_in": "r²SCAN", "starting_structure": "a measured one from the Crystallography Open Database", "before_relaxation": {"space_group": "P6_3mc", "cell": {"a": 2.893, "c": 4.614}, "sites": [["Cu", "2b", "1/3", "2/3", 0], ["H", "2b", "1/3", "2/3", 0.385]]}}, "measured": ["Measured at an unlisted temperature: a = 2.893 Å and c = 4.614 Å (Wyckoff, Crystal Structures, volume 1, 1963; COD 9008866). The relaxed volume is 6.1% smaller. In the measured cell, the relaxed fractional coordinates put every atom within 0.02 Å of its measured place."], "notes_on_the_results": {"notes": ["Relaxed CuH: space group P6_3mc, 4 atoms in the primitive cell, 7.85 Å³ per atom, 6.83 g/cm³", "Neighbours: Cu has 4 H at 1.72 Å and 12 Cu (6 at 2.79 and 6 at 2.83 Å) [CuH₄ tetrahedron]. H has 4 Cu at 1.72 Å.", "Formation energy: 0.109 eV per atom, from fcc Cu (space group Fm-3m) and H₂ molecules.", "Magnetism: no moments survive from a start with parallel spins.", "Band gap (r²SCAN): 0.75 eV, indirect, from a point near k = (0.24, 0.24, 0) to Γ. The least direct gap is 1.69 eV, at a point near k = (0.33, 0.33, 0). Here k is in the reciprocal axes of the conventional cell."]}, "run_times": {"this_calculation": ["VASP, r²SCAN single point, 3 runs (4 atoms): from 28 s (196 k-points, spin-polarised, light settings) to 34 s (864 k-points) on 4 vCPUs (AMD EPYC), summing to 92 s.", "The learned potential PET-OMat, finite-difference Hessian to precondition DFT's relaxation (4 atoms): 9 s on 4 vCPUs (AMD EPYC).", "VASP, r²SCAN relaxation (4 atoms, 405 k-points, 3 steps): 77 s on 4 vCPUs (AMD EPYC).", "VASP, r²SCAN single point with band energies, 4 runs (4 atoms, 847 k-points): from 40 s (bands at 28 k-points) to 1.9 min (bands at 383 k-points) on 4 vCPUs (AMD EPYC), summing to 4.0 min.", "Together these used 28 vCPU-minutes."]}}